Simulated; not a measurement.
{"formula": "TlAg2RhCl8", "space_group": "P2/m", "property": "refractive index and optical absorption", "method": {"name": "r²SCAN+rVV10 by independent particles, moved to HSE06's gap, without excitons, local fields, phonons or spin–orbit coupling", "program": "dft"}, "notes": ["The onsets share the error of HSE06's gap. In our tests on 13 compounds of Ru, Rh or Os without moments, to which it gave under 2.3 eV, HSE06's gap was always wider than the measured one, by 0.35 eV on average.", "In our tests on five halides of Tl or Pb, HSE06's gap with the coupling was 0.4 to 1.0 eV narrower than the measured one.", "The remaining notes are on the crystal's structure and ground state.", "r²SCAN+rVV10 puts Cu's and Ag's filled d levels too high, so such a compound's gap is typically 1 to 2 eV too narrow, and can close."], "caution": "Some of these results are doubtful; see the notes after them.", "structure": {"cell": {"a": 5.925, "b": 7.628, "c": 6.215, "beta": 92.55}, "sites": [["Tl", "1a", 0, 0, 0], ["Ag", "2l", 0.5, 0.2652, 0.5], ["Rh", "1b", 0, 0.5, 0], ["Cl", "2m", 0.2601, 0, 0.3392], ["Cl", "2n", 0.232, 0.5, 0.319], ["Cl", "4o", 0.2248, 0.2798, 0.855]], "relaxed_in": "r²SCAN+rVV10", "starting_structure": "a calculated one from the Alexandria database"}, "values": {"refractive_index_at_long_wavelengths": 2.42, "electronic_permittivity": 5.83, "refractive_index_at_589_nm": 3.18, "refractive_index_at_589_nm_by_polarisation": {"at 43° from a": 2.66, "along b": 2.89, "at 46° from c": 3.87}, "birefringence_at_long_wavelengths": 0.337, "birefringence_at_589_nm": 1.215, "abbe_number": null, "onset_of_direct_absorption_at_1_per_μm_eV": 2.06, "onset_above_band_gap_eV": 0.76, "onset_of_direct_absorption_at_10_per_μm_eV": 2.21, "direct_absorption_at_589_nm_per_μm": 2.3, "efficiency_of_an_ideal_solar_cell_0.5_μm_thick_by_direct_absorption_percent": 15.1}, "ground_state": {"method": "r²SCAN+rVV10", "program": "dft", "energy_above_hull_meV_per_atom": 30, "magnetic_order": "none"}, "notes_on_the_results": {"notes": ["The shift to HSE06's gap, of 0.79 eV, is probably set by d or f levels. It would then be false for the other transitions, and this spectrum far from the real one.", "Every transition is moved up by 0.79 eV, which makes the least direct gap 1.30 eV, as in HSE06. That is also its band gap.", "The transition across r²SCAN+rVV10's least direct gap, at Γ, is forbidden or nearly so: its Kane energy 2|p|²/m is under 0.01 eV. The first transition at that point whose mean Kane energy is 1 eV or more lies 1.69 eV higher.", "Direct absorption that is under 1 per μm, but can still matter in a thick piece, begins at the least direct gap of 1.30 eV.", "Some polarisation reaches 1 per μm at 1.96 eV, and at 2.18 eV all of them do, a spread of 0.22 eV. The first polarisation lies along b and the last at 41° from c, 90° apart.", "Up to 8 eV, the mean ε₂, smoothed by 0.1 eV, has peaks of 7.1 at 2.9 eV, 2.6 at 5.1 eV and 3.3 at 6.5 eV.", "Light of 589 nm lies above the direct gap, so the index there is the real part of a complex one, which we haven't tested and which can change fast with the wavelength. The mean index rises by 0.2197 from 656 to 486 nm, for an Abbe number of 10.0, which doesn't count, since the crystal absorbs at or near those wavelengths.", "Sunlight (AM1.5G) offers 35.8 mA/cm² above the band gap of 1.30 eV, of which a film 500 nm thick on a mirror, with no reflection at its front, absorbs 16.7. With only the radiative loss of a perfect absorber with that gap, a film's efficiency would be 15.1%. That is as uncertain as the absorption near the edge.", "The shift exceeds the gap that it corrects, so the strength of the absorption near the edge is uncertain. If p, d or f levels of Tl form a band edge, spin–orbit coupling mixes them, which can brighten a weak or forbidden transition, though not one that parity forbids, and can shrink the spread between polarisations.", "The remaining notes are on the crystal's structure and ground state.", "The crystal's strongest bonds, judged by their lengths, formed layers before its relaxation, and now form a three-dimensional network."], "on_the_method": {"known_error": "In our test on pyrite, in which so large a shift was set by d levels, this method put the edge of absorption over 1 eV too high."}}, "run_times": {"this_property": ["HSE06 single point with band energies (12 atoms, 60 k-points, bands at 8 k-points): 14 s on 16 vCPUs (AMD EPYC).", "r²SCAN+rVV10 single point with independent-particle optics (12 atoms, 108 k-points, 120 bands, k·p interpolation between the k-points): 99 s on 4 vCPUs (Intel Xeon).", "r²SCAN+rVV10 single point with independent-particle optics (12 atoms, 108 k-points, 1 k-point for the optics, 23 empty bands): 72 s on 4 vCPUs (Intel Xeon).", "Together these used 15 vCPU-minutes."]}}